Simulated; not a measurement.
{"formula": "Ca5PbSe6", "space_group": "C2/m", "property": "spin–orbit splittings at the band edges", "method": {"name": "r²SCAN with spin–orbit coupling", "program": "dft", "known_error": "In our tests on 11 semiconductors with no atom heavier than tellurium, r²SCAN's split-off energies were typically 5% under the measured ones (in Carrier and Wei, arXiv:cond-mat/0403409), while its gaps are usually too narrow, and its spin splittings have had only one test against measurement (Sakano et al., arXiv:1205.3005)."}, "notes": ["The bands, and so the gap, were made self-consistent with spin–orbit coupling, with no atom moved.", "The crystal has an inversion, which with time reversal keeps every level twofold, so no band's spins are split.", "Coordinates of k are in the reciprocal axes of the conventional cell.", "The remaining notes are on the crystal's structure and ground state.", "The gap in r²SCAN+rVV10 is typically 20 to 30% too narrow, by our tests."], "values": {"r²SCAN_gap_without_the_coupling_eV": 2.69, "r²SCAN_gap_with_the_coupling_eV": 2.66, "valence_top_at": "near k = (0.22, 0.01, 0.23)", "conduction_bottom_at": "zone-boundary point k = (0, 1, 0)", "valence_spin_splitting_meV": 0, "valence_spin_splitting_coefficient_α_eV_Å": 0, "conduction_spin_splitting_meV": 0, "conduction_spin_splitting_coefficient_α_eV_Å": 0}, "structure": {"cell": {"a": 7.299, "b": 12.64, "c": 7.293, "beta": 109.5}, "sites": [["Ca", "2a", 0, 0, 0], ["Ca", "4g", 0, 0.3358, 0], ["Ca", "4h", 0, 0.1673, 0.5], ["Pb", "2d", 0, 0.5, 0.5], ["Se", "4i", 0.2437, 0, 0.7542], ["Se", "8j", 0.2445, 0.1705, 0.2456]], "relaxed_in": "r²SCAN+rVV10", "starting_structure": "a calculated one from the Alexandria database"}, "ground_state": {"method": "r²SCAN+rVV10", "program": "dft", "energy_above_hull_meV_per_atom": 13, "magnetic_order": "none"}, "notes_on_the_results": {"notes": ["Without the coupling, neither edge is a threefold level that lies clear of the other bands, so no split-off energy is given."]}, "run_times": {"this_property": ["r²SCAN single point, 2 runs (12 atoms): 17 s (36 k-points) and 36 s (5×5×5 k-mesh) on 4 vCPUs (Intel Xeon).", "r²SCAN single point with band energies (12 atoms, 36 k-points, bands at 85 k-points): 12 s on 16 vCPUs (Intel Xeon).", "r²SCAN single point with band energies, 2 runs (12 atoms, 36 k-points): 23 s (bands at 11 k-points) and 36 s (bands at 44 k-points) on 4 vCPUs (Intel Xeon).", "r²SCAN+SOC single point with band energies (12 atoms, 36 k-points, with a search for the band edges over many further k-points): 24 s on 16 vCPUs (Intel Xeon).", "Together these used 17 vCPU-minutes."]}}